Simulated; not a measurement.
{"material": "amorphous SiO₂/largely crystalline HfO₂ with an oxide layer of 75% Ba and 25% B", "family": "dipole layers between amorphous silica and largely crystalline hafnia", "design": {"dopant": "B", "codopant": "Ba", "share": 75}, "added_cations_1e14_per_cm2": {"B": 1.81, "Ba": 5.44}, "method": "Learned potentials made this structure. NEP89 quenched the two films, and PET-MAD relaxed them, and then, with every mass set to 25 u, melted the middle of the stack at 5000 K, held it at 3200 K for 4.5 ps, cooled it to 1400 K in 9 ps and then to 100 K, and relaxed it. r²SCAN at 500 eV (PAW, Γ point, dipole correction) then relaxed it for up to 12 steps, towards 0.12 eV/Å. Atoms tagged 0 stayed where the potentials put them, and those tagged 2 moved as one body. The undoped stacks' and crystalline oxides' values were calculated beforehand in the DFT code, with the same PAW files. A threshold shift is the vacuum step of a blank, which is the same stack with a layer of HfO₂, less this stack's.", "check_against_measurements": "This method missed its check: for six elements, differences between mean shifts were 0.32 V off, where 0.25 was allowed and predicting no change gives 0.44. That supports a large change's direction, and not its size. The other quantities are unchecked. No measured shift was compared for B. No measured shift was compared for Ba.", "limits": "There is no silicon channel, gate metal or fixed charge, and the layer was put at the interface by hand. The potentials have no explicit long-range electrostatics. PET-MAD's energies favour large dipoles more than r²SCAN's do, so it probably exaggerates differences between layers. The slab's free faces can set its gap. The melt's height is fixed by an assumed volume for each oxide, which the added thickness mostly repeats.", "note": "This is one small glass. Its step scatters from glass to glass by 0.6 to 1.2 V, depending on the layer, so only the mean of many is a prediction. A state's shares are as the DFT code divides it among the atoms, and another division would give other shares.", "zero_of_the_shifts": "The blank only adds HfO₂ to HfO₂, which should shift nothing, yet its vacuum step lies 0.26 ± 0.05 V from that of the stack with no layer, for an unknown cause. So the zero of these shifts is unsure by about that much, and those from the blank were mostly more negative than the measured ones.", "threshold_shift_of_all_cells_V": {"mean": -1.201, "standard_error": 0.093, "cells": 127, "mean_from_the_stack_with_no_layer": -0.94}, "r2SCAN": {"vacuum_step_hafnia_less_silica_eV": -0.592, "slab_gap_eV": 3.739, "highest_filled_state_shares": {"O": 0.93, "Si": 0.0, "Hf": 0.05, "B": 0.0, "Ba": 0.02}, "lowest_empty_state_shares": {"O": 0.49, "Si": 0.02, "Hf": 0.22, "B": 0.0, "Ba": 0.27}, "threshold_shift_V": -1.352, "largest_force_left_eV_per_angstrom": 0.481, "dopants": {"B": {"effective_coordination_number": 2.95, "oxygen_bond_angstrom": 1.377, "share_of_its_oxygens_on_Si": 0.33, "share_of_its_oxygens_on_Hf": 0.5}, "Ba": {"effective_coordination_number": 5.28, "oxygen_bond_angstrom": 2.69, "share_of_its_oxygens_on_Si": 0.42, "share_of_its_oxygens_on_Hf": 0.54}}, "Si_O_Si_bridges": 44, "oxygens_on_one_Si": 8, "O_O_bonds": 0}, "structure_from_the_learned_potentials": {"cell_angstrom": [10.5, 10.5, 30.0], "elements": "O O O O O Si Si O Si Si Si Si O O O O O O Si O O O Si O Si Si O Si Si O O O O O O Si O O O O Si O O O O Si Si Si O O O Si Si Si O O O O O O O Si O O O Si O O Si Si O O Hf Hf O Hf Hf O Hf O O O O O Hf O O O O Hf O O Hf Hf Hf Hf Hf O Hf O O Hf Hf O O O O O O O O Hf O O Hf O Hf O O O O O Hf O O Hf O O O O O Hf O O O O Hf O Hf O O O Hf O O B O O Ba O O Ba O B O O Ba Ba O Ba Ba", "tags": "11100010101011010011110001001100010111001110101101010011110111000111000021212112221112111112212111112221211122222222222121111112212221112112122211111111111111111", "positions_angstrom": [[7.482, 0.729, 10.207], [1.078, 7.926, 9.781], [8.429, 6.804, 14.367], [3.056, 2.138, 5.569], [9.836, 2.84, 7.862], [6.588, 8.017, 8.819], [9.906, 7.235, 13.993], [6.633, 6.939, 7.615], [2.64, 8.222, 9.555], [5.746, 5.693, 7.127], [3.817, 4.947, 13.466], [9.728, 3.36, 6.308], [9.501, 9.694, 10.69], [1.347, 0.74, 12.508], [7.892, 8.933, 8.664], [3.533, 6.543, 13.12], [4.562, 0.267, 6.737], [6.863, 2.815, 7.802], [6.43, 7.372, 11.839], [3.037, 2.22, 11.207], [7.803, 2.787, 12.05], [6.277, 7.26, 10.189], [1.737, 2.535, 6.403], [1.404, 1.349, 7.479], [3.181, 6.99, 6.982], [0.454, 6.472, 10.199], [0.522, 5.616, 8.811], [4.098, 9.515, 7.603], [8.877, 9.334, 12.144], [2.821, 9.088, 13.473], [2.936, 9.624, 8.755], [5.341, 8.984, 8.492], [10.031, 4.957, 6.433], [0.616, 3.336, 12.046], [1.696, 6.51, 6.581], [1.406, 1.989, 11.441], [3.313, 8.233, 10.999], [2.284, 4.41, 13.564], [3.284, 7.019, 8.617], [5.412, 4.876, 8.488], [2.059, 0.053, 13.863], [0.652, 1.705, 9.99], [6.523, 5.865, 12.288], [1.871, 3.975, 7.171], [4.598, 3.888, 12.477], [6.883, 3.196, 6.207], [1.077, 4.846, 12.561], [4.602, 2.556, 11.533], [3.531, 8.483, 6.48], [3.074, 1.032, 14.58], [0.426, 2.668, 5.447], [3.689, 8.07, 12.539], [5.512, 3.273, 8.602], [0.095, 1.511, 8.435], [9.5, 6.433, 10.775], [7.702, 8.298, 11.977], [1.493, 5.708, 11.251], [0.144, 5.817, 13.505], [6.562, 4.777, 6.078], [5.603, 1.374, 12.077], [8.131, 0.205, 12.693], [8.54, 10.186, 9.489], [9.449, 0.382, 8.337], [4.343, 6.039, 6.402], [8.344, 2.953, 5.6], [7.279, 1.308, 11.786], [5.408, 2.961, 10.151], [5.286, 8.284, 12.602], [0.892, 5.282, 7.273], [4.426, 1.811, 6.36], [4.299, 2.592, 7.783], [5.72, 2.302, 5.512], [7.432, 1.775, 24.123], [0.38, 2.692, 20.381], [2.179, 0.632, 24.542], [0.414, 7.976, 20.45], [3.931, 1.782, 24.122], [0.576, 1.337, 18.683], [9.374, 0.036, 18.845], [2.176, 5.885, 24.55], [0.428, 3.035, 22.544], [9.179, 8.325, 24.492], [7.573, 6.694, 18.912], [0.594, 9.335, 18.958], [3.983, 2.818, 20.356], [5.684, 0.631, 24.546], [7.167, 2.476, 15.923], [5.647, 6.926, 20.439], [2.167, 1.645, 20.7], [7.447, 2.919, 20.46], [5.862, 1.646, 20.226], [0.426, 5.56, 22.736], [3.926, 7.035, 24.12], [2.189, 0.18, 19.317], [9.179, 9.693, 23.013], [5.722, 5.544, 18.899], [7.489, 8.08, 20.413], [5.63, 4.112, 20.906], [9.223, 5.41, 19.051], [5.749, 6.18, 17.069], [9.176, 5.883, 24.553], [0.428, 1.778, 24.123], [5.68, 9.696, 23.017], [5.634, 9.428, 20.833], [5.678, 5.887, 24.549], [2.258, 9.43, 20.908], [9.777, 9.758, 16.708], [2.234, 4.134, 20.912], [7.431, 0.31, 22.725], [5.678, 3.073, 24.497], [9.18, 3.07, 24.505], [2.178, 9.699, 23.014], [2.176, 8.326, 24.486], [0.428, 8.286, 22.533], [7.429, 7.032, 24.122], [0.428, 0.313, 22.727], [9.178, 4.442, 23.03], [7.438, 3.033, 22.544], [5.675, 8.328, 24.492], [3.905, 4.144, 18.831], [3.93, 8.287, 22.534], [0.543, 4.022, 18.891], [2.154, 5.43, 19.384], [0.514, 6.562, 18.906], [9.076, 1.612, 20.263], [5.543, 0.061, 19.038], [9.21, 6.911, 20.682], [7.434, 8.282, 22.536], [3.928, 5.559, 22.737], [3.811, 1.368, 18.769], [3.932, 0.313, 22.73], [5.679, 4.447, 23.028], [2.181, 3.073, 24.497], [6.098, 0.77, 17.213], [9.223, 4.124, 20.844], [7.33, 4.144, 18.926], [0.427, 7.034, 24.119], [7.438, 9.505, 18.872], [3.911, 7.998, 20.398], [9.178, 0.626, 24.543], [9.217, 9.448, 20.768], [7.431, 5.559, 22.736], [2.176, 4.446, 23.026], [3.931, 3.035, 22.54], [9.192, 5.205, 17.114], [0.078, 9.329, 15.699], [0.116, 7.933, 15.355], [4.514, 4.868, 14.895], [7.23, 4.507, 14.241], [2.19, 6.87, 20.82], [3.874, 9.348, 18.804], [4.319, 2.444, 16.144], [10.008, 8.559, 13.008], [7.216, 1.564, 16.906], [8.331, 1.423, 17.714], [3.656, 6.663, 18.752], [10.047, 2.963, 16.522], [3.747, 7.132, 16.136], [0.868, 10.205, 14.966], [7.951, 4.648, 10.34], [7.993, 7.678, 16.632]]}, "structure_after_r2SCAN": {"cell_angstrom": [10.5, 10.5, 30.0], "elements": "O O O O O Si Si O Si Si Si Si O O O O O O Si O O O Si O Si Si O Si Si O O O O O O Si O O O O Si O O O O Si Si Si O O O Si Si Si O O O O O O O Si O O O Si O O Si Si O O Hf Hf O Hf Hf O Hf O O O O O Hf O O O O Hf O O Hf Hf Hf Hf Hf O Hf O O Hf Hf O O O O O O O O Hf O O Hf O Hf O O O O O Hf O O Hf O O O O O Hf O O O O Hf O Hf O O O Hf O O B O O Ba O O Ba O B O O Ba Ba O Ba Ba", "tags": "11100010101011010011110001001100010111001110101101010011110111000111000021212112221112111112212111112221211122222222222121111112212221112112122211111111111111111", "positions_angstrom": [[7.535, 0.666, 10.238], [1.14, 7.893, 9.873], [8.713, 6.765, 14.176], [3.056, 2.138, 5.569], [9.836, 2.84, 7.862], [6.588, 8.017, 8.819], [10.187, 7.189, 13.862], [6.633, 6.939, 7.615], [2.683, 8.219, 9.568], [5.746, 5.693, 7.127], [4.031, 4.831, 13.371], [9.728, 3.36, 6.308], [9.594, 9.647, 10.626], [1.452, 0.656, 12.39], [7.892, 8.933, 8.664], [3.724, 6.448, 13.05], [4.562, 0.267, 6.737], [6.863, 2.815, 7.802], [6.593, 7.312, 11.857], [3.157, 2.124, 11.131], [7.937, 2.711, 12.061], [6.374, 7.24, 10.205], [1.737, 2.535, 6.403], [1.404, 1.349, 7.479], [3.181, 6.99, 6.982], [0.575, 6.398, 10.234], [0.522, 5.616, 8.811], [4.098, 9.515, 7.603], [9.038, 9.287, 12.102], [2.997, 9.014, 13.394], [2.936, 9.624, 8.755], [5.341, 8.984, 8.492], [10.031, 4.957, 6.433], [0.779, 3.291, 11.983], [1.696, 6.51, 6.581], [1.526, 1.935, 11.362], [3.484, 8.197, 10.949], [2.499, 4.291, 13.45], [3.284, 7.019, 8.617], [5.412, 4.876, 8.488], [2.267, -0.008, 13.688], [0.693, 1.684, 9.962], [6.653, 5.818, 12.35], [1.871, 3.975, 7.171], [4.766, 3.826, 12.327], [6.883, 3.196, 6.207], [1.316, 4.79, 12.467], [4.721, 2.449, 11.49], [3.531, 8.483, 6.48], [3.238, 1.038, 14.356], [0.426, 2.668, 5.447], [3.86, 7.984, 12.477], [5.512, 3.273, 8.602], [0.095, 1.511, 8.435], [9.689, 6.281, 10.95], [7.866, 8.241, 11.977], [1.732, 5.606, 11.13], [0.504, 5.845, 13.402], [6.562, 4.777, 6.078], [5.72, 1.294, 12.096], [8.287, 0.138, 12.692], [8.576, 10.156, 9.484], [9.449, 0.382, 8.337], [4.343, 6.039, 6.402], [8.344, 2.953, 5.6], [7.399, 1.244, 11.813], [5.518, 2.849, 10.116], [5.448, 8.239, 12.607], [0.892, 5.282, 7.273], [4.426, 1.811, 6.36], [4.299, 2.592, 7.783], [5.72, 2.302, 5.512], [8.101, 1.313, 23.51], [1.062, 2.329, 19.785], [2.848, 0.17, 23.929], [1.07, 7.524, 19.816], [4.6, 1.32, 23.509], [1.17, 0.956, 18.148], [9.956, -0.306, 18.519], [2.845, 5.423, 23.937], [1.097, 2.573, 21.931], [9.848, 7.863, 23.878], [8.273, 6.424, 18.135], [1.197, 8.96, 18.365], [4.666, 2.424, 19.765], [6.352, 0.17, 23.932], [7.859, 2.013, 15.622], [6.356, 6.524, 19.833], [2.834, 1.214, 20.105], [8.147, 2.495, 19.739], [6.464, 1.254, 19.73], [1.095, 5.099, 22.122], [4.595, 6.573, 23.507], [2.817, -0.214, 18.73], [9.848, 9.231, 22.4], [6.364, 5.2, 18.294], [8.183, 7.596, 19.822], [6.289, 3.714, 20.269], [9.859, 5.034, 18.231], [6.303, 5.966, 16.483], [9.845, 5.421, 23.94], [1.097, 1.316, 23.51], [6.349, 9.234, 22.404], [6.212, 8.996, 20.26], [6.347, 5.426, 23.936], [2.929, 8.985, 20.27], [9.965, 9.785, 16.42], [2.879, 3.698, 20.291], [8.1, -0.152, 22.112], [6.347, 2.612, 23.884], [9.849, 2.608, 23.892], [2.847, 9.237, 22.401], [2.844, 7.864, 23.873], [1.097, 7.825, 21.92], [8.098, 6.57, 23.509], [1.097, -0.148, 22.114], [9.847, 3.98, 22.417], [8.107, 2.571, 21.931], [6.344, 7.866, 23.879], [4.586, 3.719, 18.193], [4.598, 7.825, 21.921], [1.231, 3.617, 18.221], [2.79, 4.984, 18.772], [1.204, 6.17, 18.21], [9.83, 1.187, 19.936], [6.172, -0.325, 18.567], [9.875, 6.462, 20.02], [8.102, 7.82, 21.922], [4.597, 5.098, 22.124], [4.475, 0.957, 18.184], [4.601, -0.149, 22.116], [6.348, 3.986, 22.414], [2.85, 2.611, 23.884], [6.77, 0.146, 16.628], [9.87, 3.72, 20.123], [7.938, 3.849, 18.294], [1.096, 6.572, 23.506], [8.064, 9.164, 18.484], [4.553, 7.573, 19.825], [9.846, 0.165, 23.93], [9.902, 8.976, 20.236], [8.1, 5.097, 22.123], [2.845, 3.984, 22.413], [4.6, 2.573, 21.927], [9.776, 4.6, 16.358], [0.327, 9.265, 15.501], [0.364, 7.894, 15.223], [4.705, 4.678, 14.789], [7.659, 4.506, 14.495], [2.813, 6.418, 20.214], [4.537, 8.912, 18.174], [4.98, 2.13, 15.749], [10.233, 8.55, 12.908], [7.757, 1.143, 16.618], [8.56, 1.225, 17.783], [4.335, 6.219, 18.249], [10.673, 2.291, 15.914], [4.094, 7.046, 15.881], [1.117, 10.164, 14.818], [8.01, 4.592, 10.416], [7.835, 8.079, 16.104]]}, "run_times": ["melt and quench of 2 cells with the learned potential PET-MAD, 64 runs (161 atoms): 2,412 to 5,776 s each on 4 vCPUs (AMD EPYC, Intel Xeon).", "r²SCAN relaxation, 127 runs (161 atoms): 145 to 1,361 s each on 16 vCPUs (AMD EPYC, Intel Xeon).", "HSE06 single point, 4 runs (161 atoms): 415 to 1,049 s each on 16 vCPUs (AMD EPYC, Intel Xeon)."]}